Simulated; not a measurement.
{"series": "Adatoms on Rh(111) with a quarter monolayer of O", "what_changes": "the adatom", "about": "These values are gathered from the members' own records, and the series may have further members that aren't given here. A pair of members is compared in the methods that have both. The methods disagree on it if two put it in opposite orders, each by more than any stated margin, and it's otherwise too close to tell if one is within that margin. Signs are counted likewise. A percentage is null where the mean size is within the margin. Agreement between methods doesn't show that they're right.", "quantities": [{"quantity": "barrier for hopping, in the easiest direction, in eV", "methods_and_checks": ["Plane-wave PAW in the DFT code. Sites and paths were searched on a learned potential that was corrected to each member's first method, and were converged in every semilocal one, while any hybrid's values are single points. A barrier for hopping is the highest saddle on the lowest route that was found from the adatom's lowest site to a copy of it, less that site's energy. On flat faces, mostly of metals, r²SCAN+rVV10's barriers have a median error of 26% against 87 measurements, which misses our mark of 20%. No strained, capped, alloyed or partly covered metal was among them."], "members": [{"member": "Co", "note": "Its own record lists a doubt, and the adatom is only metastable on the surface.", "PBEsol": 0.652, "RPBE": 0.601}, {"member": "Cu", "note": "Its own record lists a doubt.", "PBEsol": 0.496, "r²SCAN+rVV10": 0.489, "RPBE": 0.414}, {"member": "Rh", "note": "Its own record lists a doubt.", "PBEsol": 0.395, "r²SCAN+rVV10": 0.417, "RPBE": 0.419}], "agreement": {"margin": 0.02, "all methods": {"on_each_member's_sign": {"agree": 3, "disagree": 0}, "on_each_pair's_order": {"agree": 2, "disagree": 0, "too_close_to_tell": 1}}, "RPBE against PBEsol": {"on_each_member's_sign": {"agree": 3, "disagree": 0}, "on_each_pair's_order": {"agree": 2, "disagree": 0, "too_close_to_tell": 1}, "mean_difference": -0.0363, "mean_absolute_difference_as_percent_of_the_mean_size": 10.2, "mean_absolute_difference_in_changes_between_members_as_percent_of_their_mean_size": 41.2}, "r²SCAN+rVV10 against PBEsol": {"on_each_member's_sign": {"agree": 2, "disagree": 0}, "on_each_pair's_order": {"agree": 1, "disagree": 0}, "mean_difference": 0.0075, "mean_absolute_difference_as_percent_of_the_mean_size": 3.3, "mean_absolute_difference_in_changes_between_members_as_percent_of_their_mean_size": 28.7}}}, {"quantity": "adsorption energy, in eV", "methods_and_checks": ["Plane-wave PAW in the DFT code. Sites and paths were searched on a learned potential that was corrected to each member's first method, and were converged in every semilocal one, while any hybrid's values are single points. An adsorption energy is from the clean slab and the free atom, and is negative where the atom binds. Against 26 measured adsorption energies of metal atoms, nearly all on metals, r²SCAN+rVV10's median error is 26% (0.53 eV; always guessing the measured median gives 15%), and it binds too strongly in 21. That misses our mark of 10%."], "members": [{"member": "Co", "note": "Its own record lists a doubt, and the adatom is only metastable on the surface.", "PBEsol": -4.683, "r²SCAN+rVV10": -4.049, "RPBE": -3.473}, {"member": "Cu", "note": "Its own record lists a doubt.", "PBEsol": -3.217, "r²SCAN+rVV10": -3.188, "RPBE": -2.394}, {"member": "Mo", "note": "Its own record lists a doubt, and the adatom is only metastable on the surface. A rearranged structure has an adsorption energy of -7.92 eV in PBEsol.", "PBEsol": -6.442, "r²SCAN+rVV10": -5.406}, {"member": "Ru", "note": "Its own record lists a doubt, and the adatom is only metastable on the surface. A rearranged structure has an adsorption energy of -6.37 eV in PBEsol.", "PBEsol": -5.989, "r²SCAN+rVV10": -4.984, "RPBE": -4.961}, {"member": "Rh", "note": "Its own record lists a doubt.", "PBEsol": -4.89, "r²SCAN+rVV10": -4.083, "RPBE": -3.53}, {"member": "W", "note": "Its own record lists a doubt, and the adatom is only metastable on the surface. A rearranged structure has an adsorption energy of -10.07 eV in PBEsol.", "PBEsol": -5.979, "r²SCAN+rVV10": -5.078, "RPBE": -4.767}], "agreement": {"margin": 0.02, "all methods": {"on_each_member's_sign": {"agree": 6, "disagree": 0}, "on_each_pair's_order": {"agree": 14, "disagree": 1}}, "r²SCAN+rVV10 against PBEsol": {"on_each_member's_sign": {"agree": 6, "disagree": 0}, "on_each_pair's_order": {"agree": 14, "disagree": 0, "too_close_to_tell": 1}, "mean_difference": 0.735, "mean_absolute_difference_as_percent_of_the_mean_size": 14.1, "mean_absolute_difference_in_changes_between_members_as_percent_of_their_mean_size": 29.5}, "RPBE against PBEsol": {"on_each_member's_sign": {"agree": 5, "disagree": 0}, "on_each_pair's_order": {"agree": 9, "disagree": 0, "too_close_to_tell": 1}, "mean_difference": 1.13, "mean_absolute_difference_as_percent_of_the_mean_size": 22.8, "mean_absolute_difference_in_changes_between_members_as_percent_of_their_mean_size": 18.4}}}]}